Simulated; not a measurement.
{"formula": "AgMgZn2Se4", "space_group": "I-42m", "property": "phonon spectrum", "method": {"name": "harmonic phonons by finite displacements in r²SCAN+rVV10", "program": "The DFT code for the forces and phonopy 4.13 for the interpolation, with our own scripts for the force constants and sums", "known_error": "In our tests on crystals that r²SCAN makes metals without moments, the entropy at 298 K was typically 2% from the measured one and at worst 13% too low (13 crystals), the highest optical frequency at Γ, without any longitudinal shift, typically 4% and at worst 14% (14), and the zone's boundary wasn't tested."}, "notes": ["The force constants are from frozen waves at 4 distinct wavevectors, on a superlattice that is at least 11 Å across.", "The electrons are smeared by 0.15 eV, which weakens any anomaly that comes from the Fermi surface.", "The sums over the modes are given whether or not the crystal survives to each temperature, and leave out anharmonicity, thermal expansion and the electrons' part.", "The k-points can move a metal's low modes far: in our tests a denser mesh raised one by half in one metal, and made a large imaginary one real in another.", "An instability that the Fermi surface causes between the calculated wavevectors could be missed, as could a weak one to a uniform strain.", "The Debye temperature is that of a Debye spectrum with the same mean frequency, and can lie far from the usual one, which rests on the sound waves.", "The dispersion's lines are in the reciprocal axes of the conventional cell, and run from Γ up to the wave that doubles the primitive cell. A point with * is interpolated, which is least sure for the lowest branches, and can make a real mode imaginary.", "Wavevectors q are in the reciprocal axes of the conventional cell."], "structure": {"cell": {"a": 5.604, "c": 12.25}, "sites": [["Ag", "2a", 0, 0, 0], ["Mg", "2b", 0, 0, 0.5], ["Zn", "4d", 0, 0.5, 0.25], ["Se", "8i", 0.2472, 0.2472, 0.3657]], "relaxed_in": "r²SCAN+rVV10", "starting_structure": "a calculated one from the Alexandria database"}, "values": {"has_imaginary_modes": false, "highest_frequency_cm-1": 302, "optical_frequencies_at_gamma_cm-1": [50, 50, 68, 73, 81, 81, 149, 149, 154, 174, 181, 189, 200, 200, 203, 205, 205, 214, 268, 268, 296], "frequencies_at_zone_boundary_cm-1": {"q = (1/2, 1/2, 0)": [31, 37, 38, 44, 47, 52, 71, 84, 123, 132, 136, 146, 172, 180, 182, 196, 199, 205, 208, 210, 217, 268, 270, 296], "q = (0, 0, 1)": [33, 33, 50, 50, 50, 67, 68, 68, 102, 119, 150, 150, 167, 180, 188, 200, 200, 205, 205, 213, 216, 271, 271, 291], "q = (1/2, 0, 1/2)": [35, 38, 47, 50, 68, 72, 80, 80, 107, 115, 142, 152, 160, 173, 180, 198, 202, 208, 210, 211, 216, 266, 267, 302]}, "dispersion_cm-1": {"(ζ, 0, 0)": {"ζ = 0": [0, 0, 0, 50, 50, 68, 73, 81, 81, 149, 149, 154, 174, 181, 189, 200, 200, 203, 205, 205, 214, 268, 268, 296], "ζ = 1/4*": [22, 32, 44, 51, 56, 68, 68, 83, 83, 141, 144, 156, 168, 180, 182, 201, 201, 203, 207, 210, 214, 267, 267, 299], "ζ = 1/2*": [34, 39, 48, 54, 67, 72, 76, 82, 100, 126, 134, 157, 159, 172, 180, 199, 203, 206, 211, 211, 216, 266, 267, 302], "ζ = 3/4*": [36, 38, 49, 56, 57, 68, 68, 74, 112, 117, 139, 153, 164, 173, 185, 200, 204, 205, 209, 213, 215, 269, 269, 296], "ζ = 1": [33, 33, 50, 50, 50, 67, 68, 68, 102, 119, 150, 150, 167, 180, 188, 200, 200, 205, 205, 213, 216, 271, 271, 291]}, "(ζ, ζ, 0)": {"ζ = 0": [0, 0, 0, 50, 50, 68, 73, 81, 81, 149, 149, 154, 174, 181, 189, 200, 200, 203, 205, 205, 214, 268, 268, 296], "ζ = 1/8*": [8, 20, 39, 48, 55, 66, 70, 82, 83, 144, 148, 155, 171, 180, 185, 201, 202, 202, 205, 209, 214, 267, 268, 298], "ζ = 1/4*": [19, 38, 42, 50, 61, 64, 77, 80, 86, 136, 146, 153, 169, 179, 179, 200, 204, 204, 206, 212, 214, 266, 268, 299], "ζ = 3/8*": [29, 38, 40, 48, 55, 59, 64, 87, 107, 135, 141, 147, 172, 177, 180, 197, 201, 206, 207, 210, 216, 267, 269, 298], "ζ = 1/2": [31, 37, 38, 44, 47, 52, 71, 84, 123, 132, 136, 146, 172, 180, 182, 196, 199, 205, 208, 210, 217, 268, 270, 296]}, "(0, 0, ζ)": {"ζ = 0": [0, 0, 0, 50, 50, 68, 73, 81, 81, 149, 149, 154, 174, 181, 189, 200, 200, 203, 205, 205, 214, 268, 268, 296], "ζ = 1/4*": [13, 13, 28, 50, 50, 68, 71, 79, 79, 149, 149, 156, 168, 181, 190, 200, 200, 205, 205, 205, 214, 269, 269, 295], "ζ = 1/2*": [24, 24, 50, 50, 51, 68, 68, 74, 74, 150, 150, 152, 162, 181, 189, 200, 200, 205, 205, 209, 215, 270, 270, 293], "ζ = 3/4*": [31, 31, 50, 50, 52, 67, 69, 69, 85, 134, 150, 150, 166, 180, 189, 200, 200, 205, 205, 212, 216, 271, 271, 292], "ζ = 1": [33, 33, 50, 50, 50, 67, 68, 68, 102, 119, 150, 150, 167, 180, 188, 200, 200, 205, 205, 213, 216, 271, 271, 291]}}, "density_of_states": {"bin_width_cm-1": 20, "percent_of_modes": [1, 8, 11, 12, 4, 2, 6, 7, 9, 7, 21, 0, 0, 8, 3, 1]}, "mean_frequency_cm-1": 148, "mean_frequency_by_element_cm-1": {"Ag": 88, "Mg": 238, "Zn": 142, "Se": 144}, "debye_temperature_of_the_mean_frequency_K": 285, "widest_gap_cm-1": 49, "branch_groups": [{"branches": 15, "range_cm-1": [0, 190], "kinetic_energy_percent": {"Se": 55, "Zn": 21, "Ag": 20}}, {"branches": 6, "range_cm-1": [196, 217], "kinetic_energy_percent": {"Se": 51, "Zn": 48}}, {"branches": 2, "range_cm-1": [266, 271], "kinetic_energy_percent": {"Mg": 77, "Se": 23}}, {"branches": 1, "range_cm-1": [291, 302], "kinetic_energy_percent": {"Mg": 80, "Se": 20}}], "zero_point_energy_meV_per_atom": 27.6, "vibrational_free_energy_meV_per_atom": {"50 K": 26, "100 K": 20, "200 K": -4, "298 K": -39, "600 K": -189, "1000 K": -449}, "vibrational_entropy_J_per_K_mol_atoms": {"50 K": 6.7, "100 K": 15.8, "200 K": 29.6, "298 K": 38.8, "600 K": 55.7, "1000 K": 68.4}, "isochoric_heat_capacity_J_per_K_mol_atoms": {"50 K": 9.4, "100 K": 16.9, "200 K": 22.3, "298 K": 23.7, "600 K": 24.6, "1000 K": 24.8}, "isochoric_specific_heat_at_298_K_J_per_g_K": 0.327, "mean_on_site_force_constant_N_per_m": {"Ag": 69, "Mg": 90, "Zn": 96, "Se": 119}}, "ground_state": {"method": "r²SCAN+rVV10", "program": "dft", "energy_above_hull_meV_per_atom": 116, "magnetic_order": "none"}, "notes_on_the_results": {"notes": ["The zone's boundary is listed only where a wave doubles the cell. The softest mode there has 54% of its kinetic energy on Se and 46% on Zn, and moves the atoms mostly perpendicular to c. Zn moves furthest."]}, "run_times": {"this_property": ["r²SCAN+rVV10 single point (8 atoms, 512 k-points): 46 s on 4 vCPUs (Intel Xeon).", "r²SCAN+rVV10 single point, 34 runs: from 26 s (8 atoms, 512 k-points) to 1.7 min (16 atoms, 256 k-points) on 16 vCPUs, summing to 30 min.", "phonopy, phonon spectrum and thermal properties from given force constants (8 atoms): 1 s on 4 vCPUs (AMD EPYC).", "phonopy, phonon density of states from given force constants (8 atoms): 2 s on 4 vCPUs (AMD EPYC).", "phonopy, phonon dispersion from given force constants (8 atoms): 1 s on 4 vCPUs (AMD EPYC).", "Together these used 8.1 vCPU-hours."]}}